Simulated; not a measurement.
{"formula": "CuMg2GaSe4", "space_group": "I-42m", "property": "point defect", "of": {"defect": "Ho on Cu's site"}, "method": {"name": "HSE06 supercell at one k-point, with the atoms held where r²SCAN left them after a search in PBEsol, and corrected for its size, with the 4f electrons of Ho held in the core, as many as Ho³⁺ has", "program": "VASP 6.6.1, with our DFT code for the band gap and the permittivities, and pydefect 0.10.1 for the correction", "known_error": "This sort of defect wasn't checked systematically, but donors' levels deeper than 0.1 eV were 0.3 eV from measured ones on average, and anion vacancies' 0.5 eV; any level at which the 4f shell of Ho gains or loses an electron is missing, and so is any charge that needs one."}, "notes": ["Charges from +2 to −2 were calculated, in a supercell of 48 atoms whose images lie 10.8 Å apart. There, at one mean-value k-point, away from Γ, VASP relaxed 20 defect structures with PBEsol, and then, with r²SCAN, the best at each charge that the defect held. A relaxation stops, often at its first step in the second functional, once it is predicted to gain under 4 meV more in the first or 8 meV in the second, and that gain is counted. One that runs out of steps may have up to 50 meV left. The size correction (after Kumagai and Oba) uses a static permittivity of 8.4 to 8.6 by axis.", "Only the nearest neighbours are listed, so longer bonds may be left out.", "The remaining notes are on the crystal's structure and ground state.", "r²SCAN puts Cu's and Ag's filled d levels too high, so such a compound's gap is typically 0.6 to 1.1 eV too narrow, and can close."], "caution": "Some of these results are doubtful; see the notes after them.", "values": {"host_band_gap_eV": 2.21, "stable_charges": [2, 0], "transition_levels": [{"charges": "+2/0", "above_valence_band_eV": 1.77, "below_conduction_band_eV": 0.44}]}, "structure": {"cell": {"a": 5.779, "c": 11.509}, "sites": [["Cu", "2a", 0, 0, 0], ["Mg", "4d", 0, 0.5, 0.25], ["Ga", "2b", 0, 0, 0.5], ["Se", "8i", 0.2481, 0.2481, 0.3837]], "relaxed_in": "r²SCAN", "starting_structure": "a calculated one, made by putting other elements into a structure from the Materials Project or the Crystallography Open Database and relaxing it with the learned potential PET-OMat"}, "ground_state": {"method": "r²SCAN", "program": "our DFT code", "energy_above_hull_meV_per_atom": 30, "magnetic_order": "none"}, "notes_on_the_results": {"notes": ["VASP then ran HSE06 on five of the defect's structures and on the perfect cell, with the atoms held. Those are the states that were stable in r²SCAN or might become so, and the hybrid hasn't tested any other charge. The valence-band top is the perfect cell's highest level, moved by r²SCAN's step from its k-point to the true top, and the gap of 2.2 eV is HSE06's by our DFT code.", "As the Fermi level rises through the gap, the defect's charge goes from +2 to 0. (+2/0) lies 1.77 eV above the valence-band top and 0.44 eV below the conduction-band bottom. It takes more than one electron at once (negative U), and there the charge +1 lies 0.12 eV higher. No negative state was found to be stable in the gap.", "Counting from the valence-band top, the study from r²SCAN's energies, in the same gap, has (+2/0) at 1.73 eV.", "At a charge of +2, it has 4 Se at 2.71 Å, where Cu had 4 Se at 2.46 Å. At a charge of 0, it has 4 Se at 2.62 to 2.87 Å and 1 Ga at 2.95 Å, where Cu had 4 Se at 2.46 Å, and lies 0.6 Å off the site, and one Ga atom has moved 0.8 Å towards the defect's site.", "At a charge of −2 at least one starting structure didn't settle, or rearranged the whole cell, and is left out. The 4f electrons of Ho are held in the core, so any band edge, level or trapping that they would bring is left out."]}, "run_times": {"this_property": ["Our DFT code, r²SCAN single point (8 atoms, 75 k-points): 12 s on 4 vCPUs (Intel Xeon Platinum 8488C).", "Our DFT code, HSE06 single point with band energies (8 atoms, 75 k-points, bands at 2 k-points): 62 s on 16 vCPUs (AMD EPYC).", "Our DFT code, r²SCAN single point with band energies (8 atoms, 5×5×5 k-mesh, bands at 4 k-points): 7 s on 4 vCPUs (Intel Xeon 6975P-C).", "Our DFT code, r²SCAN DFPT Γ-point phonons, permittivity and Born charges with their ground state (8 atoms, 147 k-points, further k-points of its own for the field's response): 2.2 min on 4 vCPUs (Intel Xeon 6975P-C).", "pydefect, finite-size charge corrections, 26 runs: 2 to 4 s each on 4 vCPUs (AMD EPYC), summing to 56 s.", "Its runs, timed or not, include those on the perfect crystal, and the semilocal search for the defect's structures."]}}